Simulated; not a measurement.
{"material": "amorphous As₃₀Te₂₆S₂₄Se₂₀", "nominal_atomic_percent": {"As": 30.0, "S": 24.0, "Se": 20.0, "Te": 26.0}, "how_its_cells_were_made": "A learned potential (a NEP) cooled 6 melts of about 100 atoms (starting temperature 1200 K) at 0.7 K/ps, under 0.3 GPa, and another, PET-MAD, annealed them. VASP, in r²SCAN+rVV10 without spin, then relaxed each glass's atoms and volume at 0 K. The melts were cooled under a load, which was chosen to bring six trial glasses near their measured densities. So fast a quench leaves more disorder than a real glass has, and the composition may really crystallise or unmix.", "cell": "Number 4 of 6. One cell's values scatter about the glass's.", "atoms_in_the_cell": {"As": 30, "S": 24, "Se": 20, "Te": 26}, "structure": {"method": "A learned potential's quench, last relaxed in r²SCAN+rVV10 by our DFT code.", "cubic_cell_side_angstrom": 14.444, "positions_angstrom": {"As": [[10.48, 6.79, 5.31], [6.83, 10.6, 9.76], [5.12, 2.61, 0.57], [1.69, 7.92, 14.07], [7.68, 11.46, 4.98], [5.42, 14.16, 5.2], [7.83, 7.86, 11.19], [1.74, 11.22, 8.23], [9.23, 13.36, 9.52], [5.52, 8.04, 4.47], [1.6, 5.43, 9.67], [13.09, 3.67, 5.59], [2.98, 5.48, 1.76], [12.79, 1.18, 9.92], [5.53, 7.72, 7.69], [12.16, 12.6, 8.01], [10.79, 12.95, 4.85], [9.19, 11.56, 1.85], [0.42, 9.6, 11.38], [3.5, 6.11, 12.05], [6.09, 14.34, 9.7], [1.14, 2.09, 7.57], [9.59, 11.66, 12.6], [11.91, 8.63, 7.71], [4.14, 10.99, 6.2], [1.52, 11.52, 0.99], [6.25, 3.26, 6.41], [14.34, 6.04, 3.23], [2.14, 0.63, 0.89], [9.85, 3.5, 6.65]], "S": [[12.82, 12.62, 5.82], [6.77, 12.86, 6.54], [4.32, 6.84, 5.93], [1.73, 4.73, 3.47], [12.8, 4.38, 3.45], [5.18, 0.71, 1.78], [5.84, 8.91, 10.96], [11.34, 2.26, 5.46], [3.06, 2.33, 14.06], [3.46, 13.03, 5.42], [10.67, 14.28, 7.99], [10.65, 13.24, 11.31], [1.97, 10.29, 6.14], [0.31, 7.52, 12.26], [1.25, 5.81, 0.26], [6.98, 8.64, 6.22], [2.45, 4.21, 11.41], [9.87, 7.82, 7.22], [3.33, 6.93, 9.95], [8.88, 9.7, 10.14], [0.26, 1.74, 1.39], [9.03, 5.02, 5.16], [4.02, 11.15, 8.48], [9.73, 11.26, 5.94]], "Se": [[12.99, 6.57, 8.31], [9.26, 13.15, 0.07], [3.36, 7.78, 2.4], [0.27, 6.98, 5.45], [8.21, 1.07, 9.88], [0.53, 12.72, 2.87], [4.79, 1.44, 11.01], [4.72, 1.43, 6.78], [11.46, 11.73, 2.81], [8.18, 1.88, 6.05], [3.35, 1.14, 2.95], [13.76, 3.11, 8.79], [0.85, 9.13, 9.03], [9.25, 8.25, 3.79], [4.82, 10.37, 14.39], [14.07, 13.86, 8.9], [7.26, 6.13, 8.37], [0.29, 1.92, 5.32], [8.04, 13.16, 3.24], [9.75, 6.25, 13.35]], "Te": [[5.28, 3.86, 3.97], [6.48, 12.5, 11.6], [11.8, 4.09, 12.72], [0.01, 13.21, 12.8], [11.21, 8.31, 2.17], [5.59, 7.98, 0.88], [10.92, 5.81, 1.16], [6.08, 5.39, 12.22], [8.32, 8.47, 13.79], [3.93, 11.42, 2.09], [6.94, 1.56, 13.4], [2.76, 0.22, 9.99], [6.08, 4.29, 9.68], [2.57, 12.53, 11.63], [14.22, 1.38, 12.19], [6.76, 5.97, 3.12], [13.25, 9.06, 5.46], [0.16, 9.29, 1.37], [8.76, 2.49, 0.89], [11.82, 10.48, 13.52], [11.52, 6.59, 10.45], [13.21, 14.24, 1.83], [10.51, 3.92, 10.26], [11.03, 1.74, 14.01], [12.31, 9.84, 10.89], [2.5, 4.34, 7.42]]}}, "density": {"method": "The volume that VASP's r²SCAN+rVV10 gave after the learned potential's quench.", "known_error": "It was about 4% under the measured density in 32 chalcogenide glasses and films.", "g_per_cm3": 4.36}, "thermal_conductivity": {"method": "Calculated by the harmonic theory of Allen and Feldman, in r²SCAN+rVV10 without spin, by our plane-wave PAW DFT code. That relaxed the cell's atoms again at its volume, to 0.003 eV/Å, and found its force constants by perturbation theory, at 300 eV and Γ. They were interpolated to 4×4×4 wavevectors, with the long-ranged forces of the Born charges. A mode's diffusivity sums its couplings to the others by the heat flux, and we gave that sum's delta function a Gaussian's standard deviation of 0.39 meV, which is four spacings of the lower half of the modes. The modes have Bose–Einstein statistics, and the structure is frozen at every temperature. Anharmonicity, the long free paths of sound waves, any electrons' heat and a film's interfaces are left out.", "known_error": "It usually reads low, and it failed its check on changes. For about 35 chalcogenide glasses and films at room temperature, it gave a median of about 0.75 of the measured value, and 0.6 to 1.15 for eight in ten. Most bulk selenides read about 0.7, as did Ge₂Sb₂Te₅, the best-measured film, while one laboratory's films and two Te-rich glasses mostly read high. It followed the changes among bulk Ge–Ga–Se glasses, but among like tellurides it did worse than assuming none. Other temperatures are unchecked, and many such glasses soften or crystallise below 600 K.", "cautions": ["Some of these results are doubtful; see the notes after them."], "at_300_k_w_per_m_k": 0.143, "along_x_y_and_z_at_300_k_w_per_m_k": [0.157, 0.127, 0.145], "by_temperature_w_per_m_k": {"100 K": 0.132, "150 K": 0.138, "200 K": 0.141, "250 K": 0.142, "300 K": 0.143, "400 K": 0.144, "500 K": 0.144, "600 K": 0.144}, "notes_on_the_results": {"cautions": ["In this cell, some interpolated modes away from Γ are imaginary, and are left out."]}}, "dielectric_response": {"method": "Perturbation theory in r²SCAN+rVV10 by our DFT code, on one shifted k-point, with the ions' part from the harmonic modes at Γ. One soft mode can dominate that part in a cell.", "known_error": "These weren't checked against measurements, and defect levels in a quenched cell's gap can inflate them. In 99 chalcogenide cells the electronic constant was a median 6% above that of a method in VASP, and the static one 9%.", "electronic_dielectric_constant": 9.32, "static_dielectric_constant": 14.5, "mean_born_charges_e": {"As": 1.92, "S": -1.46, "Se": -1.05, "Te": -0.06}}, "run_times": ["r²SCAN+rVV10 relaxation, perturbation theory with a field and Allen–Feldman sums in our DFT code (100 atoms): 961 s on 16 vCPUs (AMD EPYC)."]}